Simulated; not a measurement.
{"formula": "CoRu4Al5", "space_group": "P4/mmm", "property": "orbital make-up of the electronic states", "method": {"name": "r²SCAN, with Löwdin's projections of the states", "program": "our DFT code", "known_error": "In our tests on 61 crystals, our DFT code and VASP agreed within 0.05 eV on a centre and 1 point on a share nine times in ten, but another choice of orbitals often changes a share by 10 to 60% of itself, and typically moves a centre by 0.1 eV, or by 0.3 for an early metal's d and 0.7 for a metal's p."}, "notes": ["Our DFT code projects the states on free atoms' orbitals, made orthogonal by Löwdin's method, and our own script averages over energy, so counts and shares are approximate.", "A shell's centre is the mean energy of the middle 80% of its filled states, over all its element's atoms, and its marks are the means around their 10% and 90% points. Its count includes its share of the bonds, so a formally empty shell has one too.", "Energies are from the Fermi level, and states are counted down to −12 eV, or −17 for Al 3p. A shell may have gaps between its marks, so its centre is a mean and needn't be a level. Weight in a distant band can pull a mark far out, and the centre too.", "Densities of states are of both spins, and are converged to about 5%, except beside narrow peaks and in dips. Those at the Fermi level are averaged over about 0.1 eV, so beside a steep edge they take in its tail.", "The rest of the states lies in shells that aren't named, such as most elements' outer s, or in no orbital, as between the atoms. Most metals' empty p shells aren't projected on, so their neighbours' counts and shares take in part of that weight.", "The remaining notes are on the crystal's structure and ground state.", "r²SCAN puts the magnetic metals Cr, Fe and Co too low in energy beside many of their compounds, so one that has been made can seem unstable, most of all where that element is among its competing phases.", "r²SCAN can give a metal moments that are too large, or that the real one lacks, and can choose the wrong order."], "caution": "The crystal's structure or ground state is in some doubt; see the notes after the results.", "structure": {"cell": {"a": 2.961, "c": 14.755}, "sites": [["Co", "1a", 0, 0, 0], ["Ru", "2g", 0, 0, 0.1941], ["Ru", "2g", 0, 0, 0.3984], ["Al", "1d", 0.5, 0.5, 0.5], ["Al", "2h", 0.5, 0.5, 0.0948], ["Al", "2h", 0.5, 0.5, 0.2964]], "relaxed_in": "r²SCAN", "starting_structure": "a calculated one from the Alexandria database"}, "values": {"filled_shells": {"Co 3d": {"electrons_per_atom": 8.0, "centre_eV": -1.61, "lower_mark_eV": -3.5, "upper_mark_eV": -0.6}, "Ru 4d": {"electrons_per_atom": 7.6, "centre_eV": -2.15, "lower_mark_eV": -4.9, "upper_mark_eV": -0.5}, "Al 3p": {"electrons_per_atom": 2.0, "centre_eV": -3.77, "lower_mark_eV": -7.2, "upper_mark_eV": -1.0}}, "states_at_the_fermi_level_per_eV_per_atom": 0.69, "mean_states_per_eV_per_atom_in_ranges_from_the_fermi_level": {"−1.5 to 0 eV": 1.26, "−0.3 to 0 eV": 0.78, "0 to 0.3 eV": 0.56, "0 to 1.5 eV": 0.29}, "shares_at_the_fermi_level_percent": {"Ru 4d": 75, "Al 3p": 11, "Co 3d": 10, "the rest": 5}, "states_at_the_fermi_level_per_eV_per_atom_of_its_element": {"Co 3d": 0.66, "Ru 4d": 1.3, "Al 3p": 0.15}}, "ground_state": {"method": "r²SCAN", "program": "our DFT code", "energy_above_hull_meV_per_atom": 14, "magnetic_order": "antiferromagnetic"}, "notes_on_the_results": {"notes": ["Within 1.5 eV of the Fermi level the density of states, per eV and atom and averaged over about 0.1 eV, is highest (1.76) at −1.10 eV. It stays above half of that from −2.03 to −0.33 eV, which reaches beyond those 1.5 eV. Within 1.5 eV of the Fermi level it is lowest (0.18) at +1.45 eV.", "The remaining notes are on the crystal's structure and ground state.", "In its magnetic order, a distortion strains the crystal by up to 0.3%, which is averaged out in the structure that is given."]}, "run_times": {"this_property": ["Our DFT code, r²SCAN single point with density of states (20 atoms, 216 k-points, 1,210-point k-mesh for the density of states, spin-polarised): 2.1 min on 16 vCPUs (AMD EPYC)."]}}